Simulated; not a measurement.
{"formula": "PtS", "space_group": "P4_2/mmc", "property": "the gap and the moments in a hybrid functional", "method": {"name": "a hybrid functional, starting from the crystal as relaxed in r²SCAN", "program": "dft", "settings": {"hybrid": "r2SCANh"}, "run_in": "r²SCANh", "as_run": ["The DFT code calculated the crystal as relaxed in r²SCAN, with no atom moved, in r²SCANh, which has 10% exact exchange at every range, with the rest of exchange and correlation from r²SCAN."], "in_general": "Bands and any moments are made self-consistent in the hybrid from the ground state's magnetic order, with atoms held and without spin–orbit coupling. The less a crystal screens, the more exact exchange it needs. In our tests against 125 nonmagnetic solids' measured gaps, HSE06 was mostly nearer where PBE0 gave under 5 eV, which averaged 0.5 too wide. PBE0 was nearer above. Beyond 6.5 eV both fell short. The DFT code gives the levels and the moments, and our own scripts find the band edges among them."}, "notes": ["The DFT code calculated the crystal as relaxed in r²SCAN, with no atom moved, in r²SCANh, which has 10% exact exchange at every range, with the rest of exchange and correlation from r²SCAN."], "structure": {"cell": {"a": 3.495, "c": 6.112}, "sites": [["Pt", "2c", 0, 0.5, 0], ["S", "2e", 0, 0, 0.25]], "relaxed_in": "r²SCAN", "starting_structure": "a measured one from the Crystallography Open Database"}, "values": {"band_gap_by_r²SCANh_in_eV": 1.52}, "notes_on_the_results": {"notes": ["Band gap (r²SCANh): 1.52 eV, direct, at M. The conduction bands are as low at a point near k = (0.26, 0, 0.5), to within 0.01 eV. r²SCAN's own gap is 0.79 eV, and direct. Here k is in the reciprocal axes of the conventional cell."]}, "run_times": {"this_calculation": ["r²SCANh single point (4 atoms, 216 k-points): 7 s on 16 vCPUs (AMD EPYC).", "r²SCANh single point with band energies (4 atoms, 216 k-points, bands at 3 k-points): 16 s on 16 vCPUs (AMD EPYC).", "Together these used 6.1 vCPU-minutes."]}}